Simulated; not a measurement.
{"formula": "AgCoO2", "space_group": "R-3m", "property": "electric field gradients and quadrupole couplings", "method": {"name": "r²SCAN+U (U = 2.3 eV on Co)", "program": "dft", "known_error": "In our tests on 74 crystals, none a known magnet or with a U, 83 quadrupole couplings lay typically 10% from the measured ones, but small ones can be far off, and in four salts with nearly degenerate d orbitals Fe's Mössbauer splittings were mostly 1.6 to 3 times too large."}, "notes": ["The gradients are for atoms at rest. Vzz is the tensor's principal value of largest size. A coupling is the size of eQVzz/h, for the isotope's tabulated quadrupole moment Q (Stone, IAEA, INDC(NDS)-0833, 2021).", "The remaining notes are on the crystal's structure and ground state.", "r²SCAN+U puts Cu's and Ag's filled d levels too high, so such a compound's gap is typically 0.8 to 1.5 eV too narrow, and can close."], "values": {"sites": {"Ag": {"Vzz_1e21_V_per_m2": -16.3, "asymmetry": 0.0}, "Co": {"Vzz_1e21_V_per_m2": -0.23, "asymmetry": 0.0, "Vzz_axis": "along c", "isotope": "59Co", "quadrupole_coupling_size_MHz": 2.34, "highest_NQR_line_MHz": 0.501}, "O": {"Vzz_1e21_V_per_m2": 2.39, "asymmetry": 0.0, "isotope": "17O", "quadrupole_coupling_size_MHz": 1.48, "highest_NQR_line_MHz": 0.444}}}, "structure": {"cell": {"a": 2.867, "c": 18.382}, "sites": [["Ag", "3a", 0, 0, 0], ["Co", "3b", 0, 0, 0.5], ["O", "6c", 0, 0, 0.1144]], "relaxed_in": "r²SCAN+U (U = 2.3 eV on Co)", "starting_structure": "a calculated one from the Alexandria database"}, "ground_state": {"method": "r²SCAN+U", "program": "dft", "energy_above_hull_meV_per_atom": 0, "magnetic_order": "none"}, "notes_on_the_results": {"notes": ["By Löwdin's projections, Co's d orbitals hold 7.27 electrons, and dxy + dx²−y² − (dxz + dyz)/2 − dz² is −0.12, with z along the axis of Vzz. These counts move charge from anions to cations, so they compare only between sites with like neighbours, and to about 0.03 electron. A positive imbalance makes Vzz more positive, but uneven p orbitals, which aren't counted, often outweigh it."]}, "run_times": {"this_property": ["r²SCAN+U single point with electric field gradients (4 atoms, 1,024 k-points): 7 s on 4 vCPUs (AMD EPYC).", "r²SCAN+U single point (4 atoms, 1,024 k-points): 7 s on 4 vCPUs (AMD EPYC).", "Together these used 56 vCPU-seconds."]}}